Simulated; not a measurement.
{"formula": "PbC2O4·2H2O", "space_group": "Pnma", "property": "effective masses", "method": {"name": "r²SCAN+rVV10 without spin–orbit coupling or phonons, as the bare bands' conductivity masses, averaged over each edge's carriers at 300 K", "program": "The DFT code and BoltzTraP2 26.3.1"}, "notes": ["A carrier's mass is the harmonic mean over directions.", "The distance to the next band is the least at one k-point, among the states within 0.1 eV of the edge.", "Spin–orbit coupling on its heavy atoms can change the masses markedly.", "Coordinates of k are in the reciprocal axes of the conventional cell.", "The remaining notes are on the crystal's structure and ground state.", "The gap in r²SCAN+rVV10 is typically 20 to 30% too narrow, by our tests."], "caution": "Some of these results are doubtful; see the notes after them.", "values": {"electron_mass_mₑ": 9.7, "electron_masses_by_direction_mₑ": {"along a": 5.8, "along c": 12, "along b": 17}, "electron_density_of_states_mass_mₑ": 12, "effective_density_of_conduction_states_at_300_K_per_cm3": 1.1e+21, "conduction_bottom_at": "near k = (0, 0, 0.42)", "distance_to_the_next_conduction_band_eV": 0.0, "hole_mass_mₑ": 2.2, "hole_masses_by_direction_mₑ": {"along b": 1.1, "along c": 3.1, "along a": 8.5}, "hole_density_of_states_mass_mₑ": 3.2, "effective_density_of_valence_states_at_300_K_per_cm3": 1.4e+20, "valence_top_at": "Γ", "distance_to_the_next_valence_band_eV": 0.0}, "structure": {"cell": {"a": 9.454, "b": 7.719, "c": 7.426}, "sites": [["Pb", "4c", 0.099, 0.25, 0.0443], ["H", "8d", 0.1034, 0.6515, 0.672], ["H", "8d", 0.1645, 0.1494, 0.4564], ["C", "8d", 0.1304, 0.6493, 0.2744], ["O", "4c", 0.1154, 0.25, 0.5052], ["O", "4c", 0.3627, 0.25, 0.2405], ["O", "8d", 0.0486, 0.5746, 0.1655], ["O", "8d", 0.2105, 0.5737, 0.3833]], "relaxed_in": "r²SCAN+rVV10", "starting_structure": "a calculated one from the Materials Project"}, "ground_state": {"method": "r²SCAN+rVV10", "program": "dft", "energy_above_hull_meV_per_atom": 55, "magnetic_order": "none"}, "notes_on_the_results": {"on_the_method": {"known_error": "We have no test on bands as narrow as its electrons', whose masses depend strongly on the functional, and whose real carriers often hop as small polarons, while in our tests the holes' masses of nine semiconductors were 13% off HSE06's."}}, "run_times": {"this_property": ["r²SCAN+rVV10 single point with band energies, 6 runs (52 atoms, 3×3×3 k-mesh): from 8 s (bands at 2 k-points) to 58 s (bands at 320 k-points) on 16 vCPUs (AMD EPYC), summing to 3.5 min.", "BoltzTraP2, band interpolation and Boltzmann transport (52 atoms, 7 bands, 392 irreducible k-points): 4 s on 4 vCPUs (AMD EPYC).", "Together these used 56 vCPU-minutes."]}}